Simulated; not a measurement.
{"formula": "PdIr2O6", "space_group": "P321", "property": "electric field gradients and quadrupole couplings", "method": {"name": "r²SCAN", "program": "dft", "known_error": "These runs use the DFT code's usual PAW data, as the ground state did."}, "notes": ["The gradients are for atoms at rest. Vzz is the tensor's principal value of largest size. A coupling is the size of eQVzz/h, for the isotope's tabulated quadrupole moment Q (Stone, IAEA, INDC(NDS)-0833, 2021). A site's number counts its element's sites in the structure's order.", "Spin–orbit coupling is left out, which can move the gradients at and beside Ir. In our tests it moved some heavy elements' by next to nothing, and Bi's in Bi₂Se₃ by over half.", "The gradient at Ir depends on how its open d shell is filled, which spin–orbit coupling, left out here, can change. In our tests on four salts of Fe with nearly degenerate d orbitals, the splittings were mostly 1.6 to 3 times too large.", "The remaining notes are on the crystal's structure and ground state.", "The magnetic orders were compared without spin–orbit coupling, which is strong on Ir, and can change which is lowest.", "r²SCAN can choose the wrong magnetic order, or give one to a crystal that really has none."], "caution": "Some of these results are doubtful; see the notes after them.", "values": {"sites": {"Pd1": {"Vzz_1e21_V_per_m2": null}, "Pd2": {"Vzz_1e21_V_per_m2": null}, "Ir1": {"Vzz_1e21_V_per_m2": 18.6, "asymmetry": 0.64, "isotope": "191Ir", "quadrupole_coupling_size_MHz": 367, "highest_NQR_line_MHz": 196}, "Ir2": {"Vzz_1e21_V_per_m2": 16.6, "asymmetry": 0.91, "Vzz_axis": "along c", "isotope": "191Ir", "quadrupole_coupling_size_MHz": 327, "highest_NQR_line_MHz": 184}, "O1": {"Vzz_1e21_V_per_m2": -12.9, "asymmetry": 0.15, "isotope": "17O", "quadrupole_coupling_size_MHz": 7.99, "highest_NQR_line_MHz": 2.39}, "O2": {"Vzz_1e21_V_per_m2": -12.5, "asymmetry": 0.31, "isotope": "17O", "quadrupole_coupling_size_MHz": 7.73, "highest_NQR_line_MHz": 2.28}, "O3": {"Vzz_1e21_V_per_m2": -12.8, "asymmetry": 0.3, "isotope": "17O", "quadrupole_coupling_size_MHz": 7.95, "highest_NQR_line_MHz": 2.34}}}, "structure": {"cell": {"a": 8.733, "c": 4.283}, "sites": [["Pd", "1a", 0, 0, 0], ["Pd", "2d", "1/3", "2/3", 0.4941], ["Ir", "3e", 0.3505, 0, 0], ["Ir", "3f", 0.6845, 0, 0.5], ["O", "6g", 0.1027, 0.2242, 0.2403], ["O", "6g", 0.1099, 0.5761, 0.2458], ["O", "6g", 0.2121, 0.4415, 0.7381]], "relaxed_in": "r²SCAN", "starting_structure": "a calculated one from the Alexandria database"}, "ground_state": {"method": "r²SCAN", "program": "dft", "energy_above_hull_meV_per_atom": 65, "magnetic_order": "ferrimagnetic"}, "notes_on_the_results": {"notes": ["In 10²¹ V/m², Vzz comes out as −0.84 (asymmetry 0.05) at Pd1 and +0.46 (asymmetry 0.56) at Pd2. That isn't given as a value, since it's what is left of large parts that cancel, on which our codes have disagreed.", "By Löwdin's projections in the DFT code, Ir1's d orbitals hold 6.96 electrons, and dxy + dx²−y² − (dxz + dyz)/2 − dz² is +0.07, with z along the axis of Vzz; Ir2's d orbitals hold 6.97 electrons, and dxy + dx²−y² − (dxz + dyz)/2 − dz² is +0.12, with z along the axis of Vzz. These counts move charge from anions to cations, so they compare only between sites with like neighbours, and to about 0.03 electron. A positive imbalance makes Vzz more positive, but uneven p orbitals, which aren't counted, often outweigh it.", "The gradient at Ir1 and Ir2 is less sure than the known error says.", "The gradients are those of the magnetic state, whose order, uneven filling of the orbitals or slight distortion can give a site a gradient or an asymmetry that the structure's symmetry forbids. Where it makes a site's atoms differ, the largest is given. Vzz runs from +17.7 to +18.6 at Ir1, from +15.5 to +16.6 at Ir2, from −12.9 to −12.3 at O1, from −12.5 to −12.0 at O2 and from −12.8 to −12.0 at O3. An NQR line leaves out the hyperfine field of that order, which would split it.", "Where the asymmetry is near 1, Vzz's sign and axis say little.", "The remaining notes are on the crystal's structure and ground state.", "Without a U, the gap in r²SCAN of a compound with moments on an open d shell can be several times too narrow.", "We don't give the band gap with spin–orbit coupling, which is in doubt."]}, "run_times": {"this_property": ["r²SCAN single point with electric field gradients (27 atoms, 360 k-points, spin-polarised): 4.3 min on 16 vCPUs (Intel Xeon).", "r²SCAN single point (27 atoms, 360 k-points, spin-polarised): 5.7 min on 16 vCPUs (Intel Xeon).", "Together these used 2.7 vCPU-hours."]}}